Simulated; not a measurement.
{"formula": "CaMg3Ni8", "space_group": "R3m", "property": "relaxed structure and formation energy", "method": {"name": "r²SCAN", "program": "dft", "known_error": "On magnetic metals in our tests, it missed measured formation enthalpies by 0.08 eV per atom and volumes by 2% on average. Its competing phases and elements may have used any of our builds. Put on one zero, their energies agreed within 0.13 meV per atom in nine of ten, but about one magnetic run in fifty ended in another state."}, "notes": ["A learned potential took the relaxation's first steps, and DFT finished it. No distortion of lower symmetry was looked for, except any that an order of spins or orbitals brings, so the crystal may be unstable against one.", "The hull is built from a list of measured and predicted phases of these elements, in the same method. Most of those were relaxed by a learned potential and then loosely by DFT, which in a few left the potential's cell as it was.", "In our tests the cohesive energies of 22 transition metals missed by 0.4 eV per atom on average, and a compound carries its elements' errors in proportion.", "The states at the Fermi level are averaged over about 0.1 eV.", "A label such as Mg1 counts that element's sites, in the structure's order.", "The formation energy is relative to fcc Ca, hcp Mg and ferromagnetic fcc Ni.", "Our list of phases has no other structure of this formula, so none was compared."], "caution": "Some of these results are doubtful; see the notes after them.", "values": {"formation_energy_eV_per_atom": -0.144, "energy_above_hull_meV_per_atom": 11, "cohesive_energy_eV_per_atom": 3.85, "band_gap_eV": 0.0, "states_at_fermi_level_per_eV_per_atom": 0.76, "unenhanced_sommerfeld_coefficient_mJ_per_K2_per_mol_of_atoms": 1.8, "density_g_per_cm3": 6.02, "volume_Å3_per_atom": 13.39, "magnetic_order": "ferromagnetic", "kind_of_order_is_decided_in_this_method": false, "net_moment_μB_per_formula_unit": 2.47, "dimensions_of_bonding": 3, "is_polar": true, "nearest_neighbours_Å": {"Ni–Ni": 2.39, "Mg–Ni": 2.74, "Ca–Ni": 2.84}, "neighbours": {"Ca": "12 Ni (3 at 2.84, 6 at 2.87 and 3 at 2.90 Å) and 4 Mg (3 at 3.00 and 1 at 3.03 Å)", "Mg1": "12 Ni (3 at 2.74, 3 at 2.83 and 6 at 2.84 Å), 3 Mg at 2.94 Å and 1 Ca at 3.03 Å", "Mg2": "12 Ni (3 at 2.78, 6 at 2.82 and 3 at 2.83 Å) and 4 Mg (1 at 2.89 and 3 at 2.94 Å)", "Mg3": "12 Ni (6 at 2.81, 3 at 2.85 and 3 at 2.99 Å), 1 Mg at 2.89 Å and 3 Ca at 3.00 Å", "Ni1": "6 Ni (3 at 2.45 and 3 at 2.48 Å), 3 Ca at 2.84 Å and 3 Mg at 2.85 Å [icosahedron]", "Ni2": "6 Ni at 2.39 Å and 6 Mg at 2.83 Å [icosahedron]", "Ni3": "6 Ni at 2.39 to 2.48 Å, 4 Mg (1 at 2.78, 2 at 2.84 and 1 at 2.99 Å) and 2 Ca at 2.87 Å [icosahedron]", "Ni4": "6 Ni (3 at 2.39, 2 at 2.44 and 1 at 2.45 Å), 5 Mg (1 at 2.74, 2 at 2.81 and 2 at 2.82 Å) and 1 Ca at 2.90 Å [icosahedron]"}, "lowest_mixture_of_other_formulas": [{"formula": "MgNi2", "space_group": "P6_3/mmc", "share_of_atoms": 0.75, "formation_energy_eV_per_atom": -0.167, "structure_is_from": "the Materials Project"}, {"formula": "CaNi2", "space_group": "Fd-3m", "share_of_atoms": 0.25, "formation_energy_eV_per_atom": -0.121, "structure_is_from": "the Materials Project"}], "energy_above_that_mixture_meV_per_atom": 11}, "structure": {"cell": {"a": 4.837, "c": 23.794}, "sites": [["Ca", "3a", 0, 0, 0], ["Mg", "3a", 0, 0, 0.1274], ["Mg", "3a", 0, 0, 0.499], ["Mg", "3a", 0, 0, 0.6204], ["Ni", "3a", 0, 0, 0.3118], ["Ni", "3a", 0, 0, 0.8124], ["Ni", "9b", 0.1657, 0.8343, 0.398], ["Ni", "9b", 0.1685, 0.8315, 0.8936]], "relaxed_in": "r²SCAN", "before_relaxation": {"source": "a calculated one, made by putting other elements into a structure from the Materials Project or the Crystallography Open Database and relaxing it with the learned potential PET-OMat", "space_group": "R3m", "cell": {"a": 4.88, "c": 23.888}, "sites": [["Ca", "3a", 0, 0, 0], ["Mg", "3a", 0, 0, 0.1273], ["Mg", "3a", 0, 0, 0.4991], ["Mg", "3a", 0, 0, 0.6212], ["Ni", "3a", 0, 0, 0.3119], ["Ni", "3a", 0, 0, 0.8124], ["Ni", "9b", 0.1657, 0.8343, 0.3979], ["Ni", "9b", 0.1684, 0.8316, 0.8938]]}}, "notes_on_the_results": {"notes": ["The relaxed crystal is itself among the listed phases, one from Alexandria.", "The magnetic order is undecided, since the lowest states are too close to rank with confidence. DFT often gives a metal weak moments that the real one lacks, so this one's may not be real."]}, "run_times": {"relaxation_and_ground_state": ["The learned potential PET-OMat, first guess at the structure, which DFT may not use (12 atoms): 7 s on 4 vCPUs (Intel Xeon).", "r²SCAN single point, 9 runs (12 atoms): from 15 s (256 k-points, light settings) to 37 s (256 k-points, spin-polarised, light settings) on 4 vCPUs (AMD EPYC), summing to 4.0 min.", "r²SCAN single point, 2 runs (12 atoms, spin-polarised): 20 s (500 k-points) and 26 s (256 k-points, light settings) on 16 vCPUs (AMD EPYC).", "r²SCAN relaxation (12 atoms, 256 k-points, spin-polarised, 4 steps): 19 s on 16 vCPUs (AMD EPYC).", "r²SCAN single point, 2 runs (12 atoms, 256 k-points, spin-polarised, light settings): 68 to 91 s each on 16 vCPUs (AMD EPYC).", "r²SCAN single point with band energies (12 atoms, 500 k-points, bands at 154 k-points, spin-polarised): 33 s on 16 vCPUs (AMD EPYC).", "Together these used 85 vCPU-minutes."]}}